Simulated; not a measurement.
{"formula": "Hg2AsCl2", "space_group": "C2/m", "property": "refractive index and optical absorption", "method": {"name": "r²SCAN+rVV10 by independent particles, moved to HSE06's gap, without excitons, local fields, phonons or spin–orbit coupling", "program": "dft", "known_error": "In our tests on 54 crystals with direct gaps over 1.2 eV, it missed the refractive index measured below the gap by 3% on average, while Abbe numbers were about a quarter too high, and absorption near the edge was often only half the measured."}, "notes": ["Local fields, which are strong in a molecule or a molecular ion, would lower the index most along its bonds, and can halve the birefringence. If p, d or f levels of Hg form a band edge, spin–orbit coupling mixes them, which can shrink the spread between polarisations.", "The onsets share the error of HSE06's gap. In our tests on 150 semiconductors to which it gave 1 to 4 eV, HSE06 missed the measured gap by 0.3 eV on average, and was up to about 1 eV too narrow in ionic ones.", "Coordinates of k are in the reciprocal axes of the conventional cell.", "The remaining notes are on the crystal's structure and ground state.", "A measured crystal that otherwise matches it is reported with a distortion to a lower symmetry, which the calculated one lacks.", "The gap in r²SCAN+rVV10 is typically 20 to 30% too narrow, by our tests."], "values": {"refractive_index_at_long_wavelengths": 2.51, "electronic_permittivity": 6.31, "refractive_index_at_589_nm": 2.73, "refractive_index_at_589_nm_by_polarisation": {"nearly perpendicular to the bc plane": 2.55, "along b": 2.8, "at 10° from c": 2.82}, "birefringence_at_long_wavelengths": 0.186, "birefringence_at_589_nm": 0.27, "abbe_number": null, "onset_of_direct_absorption_at_1_per_μm_eV": 2.79, "onset_above_band_gap_eV": 0.62, "onset_of_direct_absorption_at_10_per_μm_eV": 3.18, "direct_absorption_at_589_nm_per_μm": 0, "efficiency_of_an_ideal_solar_cell_0.5_μm_thick_by_direct_absorption_percent": 5.3}, "structure": {"cell": {"a": 8.849, "b": 8.204, "c": 7.829, "beta": 117.08}, "sites": [["Hg", "4e", 0.25, 0.25, 0], ["Hg", "4i", 0.2073, 0, 0.4429], ["As", "4i", 0.1507, 0, 0.1004], ["Cl", "4h", 0, 0.2255, 0.5], ["Cl", "4i", 0.3916, 0, 0.7853]], "relaxed_in": "r²SCAN+rVV10", "starting_structure": "a calculated one from the Alexandria database"}, "ground_state": {"method": "r²SCAN+rVV10", "program": "dft", "energy_above_hull_meV_per_atom": 0, "magnetic_order": "none"}, "notes_on_the_results": {"notes": ["Every transition is moved up by 0.65 eV, which makes the least direct gap 2.75 eV, as in HSE06. The band gap in HSE06 is 2.17 eV, and without phonons nothing is absorbed between the two.", "The transition across r²SCAN+rVV10's least direct gap, at a point near k = (0.47, 0, −0.04), is allowed: its Kane energy 2|p|²/m is 1.12 eV, as a mean over polarisations.", "Some polarisation reaches 1 per μm at 2.75 eV, and at 3.07 eV all of them do, a spread of 0.32 eV. The first polarisation lies at 21° from c and the last at 48° from a, 89° apart.", "Up to 10 eV, the mean ε₂, smoothed by 0.1 eV, has peaks of 7.9 at 3.6 eV and 9.9 at 5.1 eV.", "The mean index rises by 0.2238 from 656 to 486 nm, for an Abbe number of 7.7, which doesn't count, since the crystal absorbs at or near those wavelengths.", "Sunlight (AM1.5G) offers 11.2 mA/cm² above the band gap of 2.17 eV, of which a film 500 nm thick on a mirror, with no reflection at its front, absorbs 3.2 by direct transitions. With only the radiative loss of a perfect absorber with that gap, a film's efficiency would be 5.3%. With so indirect a gap a real film also absorbs with a phonon's help, as silicon does, and could be far more efficient."]}, "run_times": {"this_property": ["HSE06 single point with band energies (10 atoms, 45 k-points, bands at 6 k-points): 26 s on 16 vCPUs (Intel Xeon).", "r²SCAN+rVV10 single point with independent-particle optics (10 atoms, 75 k-points, 116 bands, k·p interpolation between the k-points): 61 s on 4 vCPUs (Intel Xeon).", "r²SCAN+rVV10 single point with independent-particle optics (10 atoms, 75 k-points, 1 k-point for the optics, 18 empty bands): 29 s on 4 vCPUs (Intel Xeon).", "Together these used 13 vCPU-minutes."]}}